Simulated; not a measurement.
{"formula": "CdSbS2Cl", "space_group": "Pnma", "property": "point defect", "of": {"defect": "Cl on S's site", "site": ["S", "4c", 0.2392, 0.25, 0.3324]}, "method": {"name": "HSE06 supercell at one k-point, with the atoms held where r²SCAN left them after a search in PBEsol, and corrected for its size", "program": "VASP 6.6.1, with our DFT code for the band gap and the permittivities, and pydefect 0.10.1 for the correction"}, "notes": ["Only the nearest neighbours are listed, so longer bonds may be left out.", "The remaining notes are on the crystal's structure and ground state.", "The gap in r²SCAN is typically 20 to 30% too narrow, by our tests."], "caution": "Some of these results are doubtful; see the notes after them.", "structure": {"cell": {"a": 9.689, "b": 3.923, "c": 12.589}, "sites": [["Cd", "4c", -0.0029, 0.25, 0.2321], ["Sb", "4c", 0.316, 0.25, 0.9654], ["S", "4c", 0.0516, 0.25, 0.6104], ["S", "4c", 0.2392, 0.25, 0.3324], ["Cl", "4c", 0.431, 0.25, 0.6084]], "relaxed_in": "r²SCAN", "starting_structure": "a measured one from the Crystallography Open Database"}, "values": {"host_band_gap_eV": 2.41, "stable_charges": [1, -1], "transition_levels": [{"charges": "+1/-1", "above_valence_band_eV": 2.06, "below_conduction_band_eV": 0.35}]}, "ground_state": {"method": "r²SCAN", "program": "our DFT code", "energy_above_hull_meV_per_atom": 0, "magnetic_order": "none"}, "notes_on_the_results": {"notes": ["Charges from +1 to −1 were calculated, in a supercell of 60 atoms whose images lie 9.7 Å apart. There, at one mean-value k-point, away from Γ, VASP relaxed 13 defect structures with PBEsol, and then, with r²SCAN, the best at each charge that the defect held. A relaxation stops, often at its first step in the second functional, once it is predicted to gain under 4 meV more in the first or 8 meV in the second, and that gain is counted. One that runs out of steps may have up to 50 meV left. The size correction (after Kumagai and Oba) uses a static permittivity of 14 to 63 by axis. Of two sites it is on the one that is lowest at a charge of +1, by 0.23 eV in PBEsol. Its other charges were started only there, and on another site its levels may differ.", "VASP then ran HSE06 on three of the defect's structures and on the perfect cell, with the atoms held. Those are the states that were stable in r²SCAN or might become so, and the hybrid hasn't tested any other charge. The valence-band top is the perfect cell's highest level, moved by r²SCAN's step from its k-point to the true top, and the gap of 2.4 eV is HSE06's by our DFT code. These values leave out spin–orbit coupling, which narrows the ground state's gap by 0.06 eV.", "As the Fermi level rises through the gap, the defect's charge goes from +1 to −1. (+1/−1) lies 2.06 eV above the valence-band top and 0.35 eV below the conduction-band bottom. It takes more than one electron at once (negative U), and there the charge 0 lies 0.26 eV higher.", "Counting from the valence-band top, the study from r²SCAN's energies, in the same gap, has (+1/−1) at 2.04 eV.", "At a charge of +1, it has 2 Cd at 2.65 to 2.73 Å and 2 Sb at 2.96 Å, where S had 2 Cd at 2.63 to 2.66 Å and 2 Sb at 2.63 Å. At a charge of −1, it has 2 Cd at 2.55 to 2.68 Å and 1 Sb at 2.90 Å, where S had 2 Cd at 2.63 to 2.66 Å and 2 Sb at 2.63 Å (of which 1 Sb is now 3.54 Å away), and lies 1.0 Å off the site.", "HSE06 often makes so wide a gap too narrow, by a few tenths of an eV or, in the widest, by over 2 eV, so levels may lie further from one edge or both than is given, and one just inside the true gap may be missed."], "on_the_method": {"known_error": "This sort of defect wasn't checked systematically, but donors' levels deeper than 0.1 eV were 0.3 eV from measured ones on average, and anion vacancies' 0.5 eV."}}, "run_times": {"this_property": ["Our DFT code, r²SCAN single point, 2 runs (20 atoms): 15 s (20 k-points) and 27 s (84 k-points) on 4 vCPUs (AMD EPYC).", "Our DFT code, HSE06 single point with band energies (20 atoms, 24 k-points, bands at 3 k-points): 2.1 min on 32 vCPUs (AMD EPYC).", "Our DFT code, r²SCAN single point with band energies (20 atoms, 48 k-points, bands at 4 k-points): 20 s on 4 vCPUs (AMD EPYC).", "Our DFT code, r²SCAN DFPT Γ-point phonons, permittivity and Born charges with their ground state (20 atoms, 40 k-points, further k-points of its own for the field's response): 2.2 min on 16 vCPUs (AMD EPYC).", "pydefect, finite-size charge corrections, 14 runs: 2 to 3 s each on 4 vCPUs (AMD EPYC), summing to 31 s.", "Its runs, timed or not, include those on the perfect crystal, and the semilocal search for the defect's structures."]}}